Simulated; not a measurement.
{"formula": "Rb2SrPbCl6", "space_group": "P2_1/c", "property": "effective masses", "method": {"name": "r²SCAN+rVV10 without spin–orbit coupling or phonons, as the bare bands' conductivity masses, averaged over each edge's carriers at 300 K", "program": "The DFT code and BoltzTraP2 26.3.1", "known_error": "Without spin–orbit coupling, masses in compounds of Tl, Pb, Bi, Po or At can be far off, and in our tests on two lead chalcogenides were about four times the measured ones or more."}, "notes": ["A carrier's mass is the harmonic mean over directions.", "The distance to the next band is the least at one k-point, among the states within 0.1 eV of the edge.", "Spin–orbit coupling on its heavy atoms can change the masses markedly.", "Spin–orbit coupling splits a degenerate valence top, and can make the holes' density-of-states mass lighter.", "Coordinates of k are in the reciprocal axes of the conventional cell.", "The remaining notes are on the crystal's structure and ground state.", "Without spin–orbit coupling, the gap in r²SCAN+rVV10 of a halide of Tl or Pb is typically about 10% too narrow.", "With spin–orbit coupling a gap in r²SCAN+rVV10 is usually too narrow, so it needn't be nearer the real one than the gap without."], "values": {"electron_mass_mₑ": 1.3, "electron_masses_by_direction_mₑ": {"along b": 0.76, "at 17° from a": 1.6, "at 17° from the normal to the ab plane": 3.3}, "electron_density_of_states_mass_mₑ": 1.6, "effective_density_of_conduction_states_at_300_K_per_cm3": 4.9e+19, "conduction_bottom_at": "zone-boundary point k = (0.5, 0, 0)", "distance_to_the_next_conduction_band_eV": 0.0, "hole_mass_mₑ": 2.4, "hole_masses_by_direction_mₑ": {"at 11° from a": 2.3, "at 11° from the normal to the ab plane": 2.3, "along b": 2.5}, "hole_density_of_states_mass_mₑ": 3.3, "effective_density_of_valence_states_at_300_K_per_cm3": 1.5e+20, "valence_top_at": "zone-boundary point k = (0, 0.5, 0.5)", "distance_to_the_next_valence_band_eV": 0.0}, "structure": {"cell": {"a": 7.468, "b": 8.01, "c": 13.151, "beta": 124.21}, "sites": [["Rb", "4e", 0.2787, 0.0786, 0.7505], ["Sr", "2a", 0, 0, 0], ["Pb", "2d", 0.5, 0, 0.5], ["Cl", "4e", 0.1385, 0.0347, 0.25], ["Cl", "4e", 0.2435, 0.6965, 0.0563], ["Cl", "4e", 0.3674, 0.1947, 0.0557]], "relaxed_in": "r²SCAN+rVV10", "starting_structure": "a calculated one from the Alexandria database"}, "ground_state": {"method": "r²SCAN+rVV10", "program": "dft", "energy_above_hull_meV_per_atom": 35, "magnetic_order": "none"}, "notes_on_the_results": {"notes": ["Two bands meet at the valence top, to within 5 meV."]}, "run_times": {"this_property": ["r²SCAN+rVV10 single point with band energies, 5 runs (20 atoms, 18 k-points): from 18 s (bands at 32 k-points) to 68 s (bands at 265 k-points) on 16 vCPUs, summing to 4.0 min.", "BoltzTraP2, band interpolation and Boltzmann transport (20 atoms, 8 bands, 483 irreducible k-points): 3 s on 4 vCPUs (AMD EPYC).", "Together these used 64 vCPU-minutes."]}}